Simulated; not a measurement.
{"series": "recombinative desorption, as the site's atoms change (reaction: Cl* + H* → HCl(g); crystal: Ge; face: (001)-2×1; cover of the other sites: H; site: neighbouring atoms of two dimers in one row)", "what_changes": "the site's atoms", "about": "These values are gathered from the members' own records, and the series may have further members that aren't given here. A pair of members is compared in the methods that have both. The methods disagree on it if two put it in opposite orders, each by more than any stated margin, and it's otherwise too close to tell if one is within that margin. Signs are counted likewise. A percentage is null where the mean size is within the margin. Agreement between methods doesn't show that they're right.", "quantities": [{"quantity": "the largest rise on the whole way from the reactants to the products, any desorption included, in eV", "methods_and_checks": [{"for": ["at neighbouring atoms of two dimers in one row (Ge–Cl and Ge–H)", "at neighbouring atoms of two dimers in one row (Ge–Cl and Si–H)"], "about": "Plane-wave PAW DFT on slabs in the DFT code, with no zero-point terms. A learned potential proposed the structures, r²SCAN+rVV10 converged them, and any other method is a single point on those. This sort of step missed our check against measurements. Against 6 measured barriers to the desorption of H₂ from Si, Ge and diamond, and of HCl and HBr from Ge, with zero-point terms added and the lowest of our mechanisms for each, r²SCAN+rVV10 was off by 0.33 eV on average (15% of their mean size), and too high in 4. On the same structures the error was 0.34 eV (15%) in HSE06-D3(BJ), 0.43 eV (19%) in rev-vdW-DF2, 0.49 eV (21%) in RPBE. Of 8 differences over 0.3 eV between those cases, r²SCAN+rVV10 had the right sign in 8, and was off by 0.63 eV (39%) on average. Most of the references rest on desorption peaks with an assumed prefactor, and are uncertain by about 15%. The largest misses, on diamond, are each for one mechanism. RPBE has no dispersion term, so can put a state that dispersion binds, as it does a large adsorbed molecule, far too high. The methods' agreement is therefore also counted without it. A value “on a cluster” is a hybrid's on the slab, corrected to the named method on a cluster that is cut from it, and so isn't independent of that hybrid's."}, {"for": ["at neighbouring atoms of two dimers in one row (Ge–Cl and Sn–H)"], "about": "Plane-wave PAW DFT on slabs in the DFT code, with no zero-point terms. A learned potential proposed the structures, r²SCAN+rVV10 converged them, and any other method is a single point on those. This sort of step missed our check against measurements. Against 6 measured barriers to the desorption of H₂ from Si, Ge and diamond, and of HCl and HBr from Ge, with zero-point terms added and the lowest of our mechanisms for each, r²SCAN+rVV10 was off by 0.33 eV on average (15% of their mean size), and too high in 4. On the same structures the error was 0.34 eV (15%) in HSE06-D3(BJ), 0.43 eV (19%) in rev-vdW-DF2, 0.49 eV (21%) in RPBE. Of 8 differences over 0.3 eV between those cases, r²SCAN+rVV10 had the right sign in 8, and was off by 0.63 eV (39%) on average. Most of the references rest on desorption peaks with an assumed prefactor, and are uncertain by about 15%. The largest misses, on diamond, are each for one mechanism. RPBE has no dispersion term, so can put a state that dispersion binds, as it does a large adsorbed molecule, far too high. The methods' agreement is therefore also counted without it."}], "members": [{"member": "at neighbouring atoms of two dimers in one row (Ge–Cl and Ge–H)", "note": "No saddle was found.", "r²SCAN+rVV10": 2.36, "HSE06-D3(BJ)": 2.35, "rev-vdW-DF2": 1.92, "RPBE": 1.66, "ωB97M-V on a cluster": 2.46}, {"member": "at neighbouring atoms of two dimers in one row (Ge–Cl and Si–H)", "note": "No saddle was found.", "r²SCAN+rVV10": 2.7, "HSE06-D3(BJ)": 2.67, "rev-vdW-DF2": 2.29, "RPBE": 2.03, "ωB97M-V on a cluster": 2.79}, {"member": "at neighbouring atoms of two dimers in one row (Ge–Cl and Sn–H)", "note": "No path was found."}], "agreement": {"margin": 0.03, "all methods but RPBE and ωB97M-V on a cluster": {"on_each_member's_sign": {"agree": 2, "disagree": 0}, "on_each_pair's_order": {"agree": 1, "disagree": 0}}, "all methods": {"on_each_member's_sign": {"agree": 2, "disagree": 0}, "on_each_pair's_order": {"agree": 1, "disagree": 0}}, "HSE06-D3(BJ) against r²SCAN+rVV10": {"on_each_member's_sign": {"agree": 2, "disagree": 0}, "on_each_pair's_order": {"agree": 1, "disagree": 0}, "mean_difference": -0.02, "mean_absolute_difference_as_percent_of_the_mean_size": 0.8, "mean_absolute_difference_in_changes_between_members_as_percent_of_their_mean_size": 5.9}, "rev-vdW-DF2 against r²SCAN+rVV10": {"on_each_member's_sign": {"agree": 2, "disagree": 0}, "on_each_pair's_order": {"agree": 1, "disagree": 0}, "mean_difference": -0.425, "mean_absolute_difference_as_percent_of_the_mean_size": 16.8, "mean_absolute_difference_in_changes_between_members_as_percent_of_their_mean_size": 8.8}, "RPBE against r²SCAN+rVV10": {"on_each_member's_sign": {"agree": 2, "disagree": 0}, "on_each_pair's_order": {"agree": 1, "disagree": 0}, "mean_difference": -0.685, "mean_absolute_difference_as_percent_of_the_mean_size": 27.1, "mean_absolute_difference_in_changes_between_members_as_percent_of_their_mean_size": 8.8}, "ωB97M-V on a cluster against r²SCAN+rVV10": {"on_each_member's_sign": {"agree": 2, "disagree": 0}, "on_each_pair's_order": {"agree": 1, "disagree": 0}, "mean_difference": 0.095, "mean_absolute_difference_as_percent_of_the_mean_size": 3.8, "mean_absolute_difference_in_changes_between_members_as_percent_of_their_mean_size": 2.9}}}, {"quantity": "the reaction energy, in eV", "methods_and_checks": [{"for": ["at neighbouring atoms of two dimers in one row (Ge–Cl and Ge–H)", "at neighbouring atoms of two dimers in one row (Ge–Cl and Si–H)"], "about": "Plane-wave PAW DFT on slabs in the DFT code, with no zero-point terms. A learned potential proposed the structures, r²SCAN+rVV10 converged them, and any other method is a single point on those. This sort of step missed our check against measurements. Against 6 measured barriers to the desorption of H₂ from Si, Ge and diamond, and of HCl and HBr from Ge, with zero-point terms added and the lowest of our mechanisms for each, r²SCAN+rVV10 was off by 0.33 eV on average (15% of their mean size), and too high in 4. On the same structures the error was 0.34 eV (15%) in HSE06-D3(BJ), 0.43 eV (19%) in rev-vdW-DF2, 0.49 eV (21%) in RPBE. Of 8 differences over 0.3 eV between those cases, r²SCAN+rVV10 had the right sign in 8, and was off by 0.63 eV (39%) on average. Most of the references rest on desorption peaks with an assumed prefactor, and are uncertain by about 15%. The largest misses, on diamond, are each for one mechanism. RPBE has no dispersion term, so can put a state that dispersion binds, as it does a large adsorbed molecule, far too high. The methods' agreement is therefore also counted without it. A value “on a cluster” is a hybrid's on the slab, corrected to the named method on a cluster that is cut from it, and so isn't independent of that hybrid's."}, {"for": ["at neighbouring atoms of two dimers in one row (Ge–Cl and Sn–H)"], "about": "Plane-wave PAW DFT on slabs in the DFT code, with no zero-point terms. A learned potential proposed the structures, r²SCAN+rVV10 converged them, and any other method is a single point on those. This sort of step missed our check against measurements. Against 6 measured barriers to the desorption of H₂ from Si, Ge and diamond, and of HCl and HBr from Ge, with zero-point terms added and the lowest of our mechanisms for each, r²SCAN+rVV10 was off by 0.33 eV on average (15% of their mean size), and too high in 4. On the same structures the error was 0.34 eV (15%) in HSE06-D3(BJ), 0.43 eV (19%) in rev-vdW-DF2, 0.49 eV (21%) in RPBE. Of 8 differences over 0.3 eV between those cases, r²SCAN+rVV10 had the right sign in 8, and was off by 0.63 eV (39%) on average. Most of the references rest on desorption peaks with an assumed prefactor, and are uncertain by about 15%. The largest misses, on diamond, are each for one mechanism. RPBE has no dispersion term, so can put a state that dispersion binds, as it does a large adsorbed molecule, far too high. The methods' agreement is therefore also counted without it."}], "members": [{"member": "at neighbouring atoms of two dimers in one row (Ge–Cl and Ge–H)", "r²SCAN+rVV10": 2.36, "HSE06-D3(BJ)": 2.35, "rev-vdW-DF2": 1.92, "RPBE": 1.66, "ωB97M-V on a cluster": 2.46}, {"member": "at neighbouring atoms of two dimers in one row (Ge–Cl and Si–H)", "r²SCAN+rVV10": 2.7, "HSE06-D3(BJ)": 2.67, "rev-vdW-DF2": 2.29, "RPBE": 2.03, "ωB97M-V on a cluster": 2.79}, {"member": "at neighbouring atoms of two dimers in one row (Ge–Cl and Sn–H)", "r²SCAN+rVV10": 1.94, "HSE06-D3(BJ)": 1.95, "rev-vdW-DF2": 1.52, "RPBE": 1.24}], "agreement": {"margin": 0.03, "all methods but RPBE and ωB97M-V on a cluster": {"on_each_member's_sign": {"agree": 3, "disagree": 0}, "on_each_pair's_order": {"agree": 3, "disagree": 0}}, "all methods": {"on_each_member's_sign": {"agree": 3, "disagree": 0}, "on_each_pair's_order": {"agree": 3, "disagree": 0}}, "HSE06-D3(BJ) against r²SCAN+rVV10": {"on_each_member's_sign": {"agree": 3, "disagree": 0}, "on_each_pair's_order": {"agree": 3, "disagree": 0}, "mean_difference": -0.01, "mean_absolute_difference_as_percent_of_the_mean_size": 0.7, "mean_absolute_difference_in_changes_between_members_as_percent_of_their_mean_size": 5.3}, "rev-vdW-DF2 against r²SCAN+rVV10": {"on_each_member's_sign": {"agree": 3, "disagree": 0}, "on_each_pair's_order": {"agree": 3, "disagree": 0}, "mean_difference": -0.423, "mean_absolute_difference_as_percent_of_the_mean_size": 18.1, "mean_absolute_difference_in_changes_between_members_as_percent_of_their_mean_size": 3.9}, "RPBE against r²SCAN+rVV10": {"on_each_member's_sign": {"agree": 3, "disagree": 0}, "on_each_pair's_order": {"agree": 3, "disagree": 0}, "mean_difference": -0.69, "mean_absolute_difference_as_percent_of_the_mean_size": 29.6, "mean_absolute_difference_in_changes_between_members_as_percent_of_their_mean_size": 3.9}, "ωB97M-V on a cluster against r²SCAN+rVV10": {"on_each_member's_sign": {"agree": 2, "disagree": 0}, "on_each_pair's_order": {"agree": 1, "disagree": 0}, "mean_difference": 0.095, "mean_absolute_difference_as_percent_of_the_mean_size": 3.8, "mean_absolute_difference_in_changes_between_members_as_percent_of_their_mean_size": 2.9}}}]}